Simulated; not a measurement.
{"formula": "Sr2ScGaS5", "space_group": "Cmc2_1", "property": "point defect", "of": {"defect": "Mg on Ga's site"}, "method": {"name": "HSE06 supercell at one k-point, with the atoms held where r²SCAN left them after a search in PBEsol, and corrected for its size", "program": "VASP 6.6.1, with our DFT code for the band gap and the permittivities, and pydefect 0.10.1 for the correction", "known_error": "Only two deep acceptors' levels were checked, which were 0.06 and 0.13 eV deeper than measured; it binds localised holes less deeply than our study in r²SCAN, by up to 2 eV in the widest gaps."}, "notes": ["Charges from +1 to −1 were calculated, in a supercell of 54 atoms whose images lie 10.5 Å apart. There, at one mean-value k-point, away from Γ, VASP relaxed ten defect structures with PBEsol, and then, with r²SCAN, the best at each charge that the defect held. A relaxation stops, often at its first step in the second functional, once it is predicted to gain under 4 meV more in the first or 8 meV in the second, and that gain is counted. One that runs out of steps may have up to 50 meV left. The size correction (after Kumagai and Oba) uses a static permittivity of 12.9 to 14.4 by axis.", "This Mg has no valence electron left to give once the defect's charge is −1, so at +1 the further holes are on the host's atoms. Only the nearest neighbours are listed, so longer bonds may be left out.", "The remaining notes are on the crystal's structure and ground state.", "The gap in r²SCAN is typically 20 to 30% too narrow, by our tests."], "caution": "Some of these results are doubtful; see the notes after them.", "values": {"host_band_gap_eV": 2.93, "stable_charges": [1, -1], "further_charges_may_be_stable": true, "transition_levels": [{"charges": "+1/-1", "above_valence_band_eV": 0.4, "below_conduction_band_eV": 2.53}]}, "structure": {"cell": {"a": 3.861, "b": 17.436, "c": 12.265}, "sites": [["Sr", "4a", 0, 0.1177, 0], ["Sr", "4a", 0, 0.1299, 0.3634], ["Sc", "4a", 0, 0.2101, 0.6566], ["Ga", "4a", 0, 0.4404, 0.2476], ["S", "4a", 0, 0.0502, 0.6421], ["S", "4a", 0, 0.2919, 0.0191], ["S", "4a", 0, 0.3131, 0.3046], ["S", "4a", 0, 0.3509, 0.678], ["S", "4a", 0, 0.4989, 0.9062]], "relaxed_in": "r²SCAN", "starting_structure": "a calculated one from the Alexandria database"}, "ground_state": {"method": "r²SCAN", "program": "our DFT code", "energy_above_hull_meV_per_atom": 13, "magnetic_order": "none"}, "notes_on_the_results": {"notes": ["VASP then ran HSE06 on three of the defect's structures and on the perfect cell, with the atoms held. Those are the states that were stable in r²SCAN or might become so, and the hybrid hasn't tested any other charge. The valence-band top is the perfect cell's highest level, moved by r²SCAN's step from its k-point to the true top, and the gap of 2.9 eV is HSE06's by our DFT code.", "As the Fermi level rises through the gap, the defect's charge goes from +1 to −1. (+1/−1) lies 0.40 eV above the valence-band top and 2.53 eV below the conduction-band bottom. It takes more than one electron at once, but there the charge 0 lies 0.08 eV higher, so near that a negative U isn't shown.", "Counting from the valence-band top, the study from r²SCAN's energies, in the same gap, has (+1/0) unsettled at 0.04 eV; (0/−1) at 0.58 eV. That study's energy at a charge of 0 isn't plain r²SCAN's, whose self-interaction tends to spread a carrier. The trapped hole's energy is taken from its orbital, as calculated in the same structure without that carrier.", "At a charge of −1, it has 4 S at 2.35 to 2.49 Å, where Ga had 4 S at 2.22 to 2.33 Å. At a charge of +1, it has 5 S at 2.32 to 2.67 Å, where Ga had 4 S at 2.22 to 2.33 Å, and lies 0.9 Å off the site, and 2 S atoms have moved 0.9 to 1.1 Å off their sites, and two S have formed a bond of 2.11 Å.", "With self-interaction taken out, the study in r²SCAN traps a hole 0.58 eV from the valence-band top, at a charge of 0. Methods can differ by half an eV or more on such a carrier, even on one structure.", "HSE06 often makes so wide a gap too narrow, by a few tenths of an eV or, in the widest, by over 2 eV, so levels may lie further from one edge or both than is given, and one just inside the true gap may be missed."]}, "run_times": {"this_property": ["Our DFT code, r²SCAN single point (18 atoms, 24 k-points): 8 s on 4 vCPUs (AMD EPYC).", "Our DFT code, HSE06 single point (18 atoms, 24 k-points): 2.7 min on 16 vCPUs (Intel Xeon).", "Our DFT code, r²SCAN single point with band energies (18 atoms, 81 k-points, bands at 4 k-points): 87 s on 4 vCPUs (Intel Xeon).", "Our DFT code, r²SCAN DFPT Γ-point phonons, permittivity and Born charges with their ground state (18 atoms, 40 k-points, further k-points of its own for the field's response): 88 s on 16 vCPUs (AMD EPYC).", "pydefect, finite-size charge corrections, 18 runs: 2 to 3 s each on 4 vCPUs (AMD EPYC), summing to 43 s.", "Its runs, timed or not, include those on the perfect crystal, and the semilocal search for the defect's structures."]}}